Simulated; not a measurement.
{"formula": "C24H30N4O6P2", "space_group": "P-1", "property": "band gap under pressure", "method": {"name": "r²SCAN+rVV10, from cells of slightly less and more volume with the shape and atoms relaxed, at 0 K", "program": "dft", "known_error": "In our tests of r²SCAN on nine mostly stiff crystals without moments, the gap's dE/d ln V was on average 1.0 eV from the measured one and its dE/dP 7 meV per GPa, though a soft crystal's error per GPa can be many times that."}, "notes": ["Its molecules, chains or layers are only weakly bound to one another, so the modulus, and any slope per GPa, is rough.", "The remaining notes are on the crystal's structure and ground state.", "In a crystal of molecules, the gap in r²SCAN+rVV10 was typically 35 to 45% narrower than by G₀W₀ in our tests."], "values": {"gap_slope_with_pressure_meV_per_GPa": -137, "gap_slope_with_log_volume_eV": 2.05, "least_direct_gap_slope_with_log_volume_eV": 2.05, "hydrostatic_bulk_modulus_GPa": 14.9}, "structure": {"cell": {"a": 7.855, "b": 9.306, "c": 9.668, "alpha": 119.79, "beta": 101.23, "gamma": 98.67}, "sites": [["C", "2i", -0.0204, 0.1688, 0.4682], ["C", "2i", 0.0023, 0.1634, 0.2109], ["C", "2i", 0.045, 0.5911, 0.0514], ["C", "2i", 0.0613, 0.2926, 0.9177], ["C", "2i", 0.1757, 0.4115, 0.4908], ["C", "2i", 0.2288, 0.5007, 0.669], ["C", "2i", 0.2465, 0.3527, 0.9869], ["C", "2i", 0.2383, 0.6512, 0.1209], ["C", "2i", 0.2608, 0.4963, 0.4229], ["C", "2i", 0.3346, 0.5319, 0.0894], ["C", "2i", 0.3497, 0.6624, 0.7656], ["C", "2i", 0.3833, 0.6567, 0.5277], ["H", "2i", 0.0065, 0.8449, 0.1635], ["H", "2i", -0.0202, 0.2483, 0.1667], ["H", "2i", 0.0809, 0.7516, 0.4392], ["H", "2i", 0.1251, 0.9378, 0.8435], ["H", "2i", 0.1261, 0.9494, 0.6297], ["H", "2i", 0.0868, 0.1364, 0.5275], ["H", "2i", 0.1076, 0.1051, 0.167], ["H", "2i", 0.1728, 0.4449, 0.7311], ["H", "2i", 0.2322, 0.436, 0.2891], ["H", "2i", 0.326, 0.2618, 0.9595], ["H", "2i", 0.3848, 0.7402, 0.9012], ["H", "2i", 0.3819, 0.0565, 0.5687], ["H", "2i", 0.4523, 0.7258, 0.4819], ["H", "2i", 0.4809, 0.5776, 0.1441], ["H", "2i", 0.5182, 0.8646, 0.7732], ["P", "2i", 0.3598, 0.8804, 0.2421], ["O", "2i", 0.2927, 0.9763, 0.3898], ["O", "2i", 0.3425, 0.9422, 0.1236], ["O", "2i", 0.4361, 0.1132, 0.6965], ["N", "2i", 0.0507, 0.2569, 0.3931], ["N", "2i", 0.4256, 0.7388, 0.696]], "relaxed_in": "r²SCAN+rVV10", "starting_structure": "a measured one from the Crystallography Open Database"}, "ground_state": {"method": "r²SCAN+rVV10", "program": "dft", "energy_above_hull_meV_per_atom": 158, "band_gap_eV": 3.2, "magnetic_order": "none"}, "notes_on_the_results": {"notes": ["With 2% less and more volume (steps of 0.02 in ln V), and the shape and atoms relaxed, the pressure changes by +0.32 and −0.27 GPa, which is a bulk modulus of 14.9 GPa. Each 1% of volume changes a by 0.53%, b by 0.55% and c by 0.33%, and the angles too.", "The r²SCAN+rVV10 gap changes by −41 meV when squeezed and by +41 meV when stretched, so dE/d ln V is 2.05 eV and dE/dP is −137.4 meV per GPa.", "The gap stays direct, so the least direct gap has nearly the same slope.", "The remaining notes are on the crystal's structure and ground state.", "Its volume ends 6% smaller than in the measured structure from which it began. The calculation leaves out thermal and zero-point expansion."]}, "run_times": {"this_property": ["r²SCAN+rVV10 relaxation in a fixed cell, 11 runs (66 atoms, 80 k-points): from 45 s (7 steps) to 4.0 min (10 steps) on 16 vCPUs, summing to 22 min.", "r²SCAN+rVV10 single point with band energies, 3 runs (66 atoms, 18 k-points, bands at 64 k-points): 28 to 33 s each on 16 vCPUs (Intel Xeon), summing to 90 s.", "Together these used 6.3 vCPU-hours."]}}